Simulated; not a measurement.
{"material": "amorphous Ge₂₈Se₅₃S₁₉", "nominal_atomic_percent": {"Ge": 28.0, "S": 19.0, "Se": 53.0}, "how_its_cells_were_made": "A learned potential (a NEP) cooled 6 melts of about 100 atoms (starting temperature 1200 K) at 0.7 K/ps, under 0.3 GPa, and another, PET-MAD, annealed them. VASP, in r²SCAN+rVV10 without spin, then relaxed each glass's atoms and volume at 0 K. The melts were cooled under a load, which was chosen to bring six trial glasses near their measured densities. So fast a quench leaves more disorder than a real glass has, and the composition may really crystallise or unmix.", "cell": "Number 2 of 6. One cell's values scatter about the glass's.", "atoms_in_the_cell": {"Ge": 28, "S": 19, "Se": 53}, "structure": {"method": "A learned potential's quench, last relaxed in r²SCAN+rVV10 by our DFT code.", "cubic_cell_side_angstrom": 14.298, "positions_angstrom": {"Ge": [[6.07, 8.58, 3.47], [2.81, 4.75, 7.14], [8.76, 2.09, 11.25], [0.93, 5.18, 12.88], [6.59, 2.52, 14.04], [8.08, 10.38, 0.9], [14.13, 13.71, 0.06], [10.4, 13.43, 4.35], [6.71, 5.15, 3.7], [11.9, 11.38, 6.95], [3.5, 12.55, 7.1], [13.6, 7.03, 10.41], [8.0, 9.01, 8.72], [5.72, 2.29, 4.04], [4.71, 9.11, 0.05], [6.01, 14.03, 9.56], [3.24, 10.21, 5.01], [5.7, 2.47, 7.6], [5.78, 9.64, 10.75], [0.16, 13.94, 7.67], [10.22, 8.22, 6.15], [14.0, 12.92, 11.07], [14.05, 5.2, 1.79], [12.14, 3.87, 11.84], [12.4, 0.54, 2.66], [12.38, 5.57, 4.35], [0.22, 3.23, 6.63], [13.16, 9.87, 9.8]], "S": [[13.21, 0.0, 9.49], [13.84, 6.35, 14.18], [8.89, 12.42, 1.46], [9.73, 6.24, 13.18], [3.01, 10.4, 7.28], [11.36, 10.97, 9.08], [1.04, 14.02, 12.5], [13.54, 1.24, 6.39], [4.97, 1.67, 9.55], [11.92, 9.57, 5.6], [7.59, 3.35, 4.78], [12.2, 12.69, 3.28], [13.7, 8.15, 8.48], [2.25, 11.06, 1.49], [9.53, 7.63, 9.56], [5.4, 10.49, 4.33], [0.19, 1.27, 3.1], [8.54, 9.65, 6.62], [12.28, 4.09, 2.64]], "Se": [[1.38, 3.59, 8.66], [13.31, 11.49, 14.14], [4.66, 1.26, 5.87], [10.23, 6.64, 4.3], [4.17, 11.4, 11.0], [7.93, 5.52, 1.67], [14.13, 6.87, 3.44], [10.32, 13.13, 6.69], [9.91, 6.49, 7.71], [2.68, 7.77, 5.11], [4.71, 1.39, 0.68], [1.56, 9.84, 3.23], [12.24, 0.83, 0.31], [2.46, 7.07, 7.37], [0.84, 11.12, 10.07], [2.83, 4.79, 14.23], [5.55, 7.96, 12.44], [3.1, 12.8, 4.84], [8.28, 8.79, 2.63], [14.12, 11.94, 6.44], [5.66, 13.05, 11.71], [10.65, 7.9, 0.2], [9.49, 9.58, 13.4], [5.81, 3.99, 12.36], [8.37, 0.53, 9.3], [12.58, 4.66, 6.52], [4.63, 4.17, 3.11], [0.01, 3.07, 12.29], [1.93, 3.85, 5.11], [5.14, 4.74, 7.67], [1.54, 6.55, 11.06], [4.59, 7.6, 1.9], [12.64, 8.71, 11.78], [5.75, 8.29, 8.79], [8.21, 3.22, 1.34], [10.73, 4.4, 13.72], [5.9, 0.47, 2.46], [5.88, 11.12, 0.44], [1.19, 13.9, 2.04], [7.79, 4.25, 11.1], [7.9, 10.7, 10.4], [1.47, 3.55, 1.44], [12.08, 12.17, 12.26], [5.86, 12.61, 7.72], [6.52, 6.97, 5.16], [7.95, 0.79, 13.03], [8.1, 2.07, 7.5], [2.38, 14.18, 8.43], [11.07, 1.98, 10.81], [8.36, 12.46, 3.62], [2.43, 9.73, 14.04], [10.55, 1.45, 3.79], [12.1, 5.27, 9.97]]}}, "density": {"method": "The volume that VASP's r²SCAN+rVV10 gave after the learned potential's quench.", "known_error": "It was about 4% under the measured density in 32 chalcogenide glasses and films.", "g_per_cm3": 3.88}, "thermal_conductivity": {"method": "Calculated by the harmonic theory of Allen and Feldman, in r²SCAN+rVV10 without spin, by our plane-wave PAW DFT code. That relaxed the cell's atoms again at its volume, to 0.003 eV/Å, and found its force constants by perturbation theory, at 300 eV and Γ. They were interpolated to 4×4×4 wavevectors, with the long-ranged forces of the Born charges. A mode's diffusivity sums its couplings to the others by the heat flux, and we gave that sum's delta function a Gaussian's standard deviation of 0.47 meV, which is four spacings of the lower half of the modes. The modes have Bose–Einstein statistics, and the structure is frozen at every temperature. Anharmonicity, the long free paths of sound waves, any electrons' heat and a film's interfaces are left out.", "known_error": "It usually reads low, and it failed its check on changes. For about 35 chalcogenide glasses and films at room temperature, it gave a median of about 0.75 of the measured value, and 0.6 to 1.15 for eight in ten. Most bulk selenides read about 0.7, as did Ge₂Sb₂Te₅, the best-measured film, while one laboratory's films and two Te-rich glasses mostly read high. It followed the changes among bulk Ge–Ga–Se glasses, but among like tellurides it did worse than assuming none. Other temperatures are unchecked, and many such glasses soften or crystallise below 600 K.", "at_300_k_w_per_m_k": 0.153, "along_x_y_and_z_at_300_k_w_per_m_k": [0.123, 0.154, 0.183], "by_temperature_w_per_m_k": {"100 K": 0.135, "150 K": 0.145, "200 K": 0.15, "250 K": 0.152, "300 K": 0.153, "400 K": 0.155, "500 K": 0.156, "600 K": 0.156}}, "dielectric_response": {"method": "Perturbation theory in r²SCAN+rVV10 by our DFT code, on one shifted k-point, with the ions' part from the harmonic modes at Γ. One soft mode can dominate that part in a cell.", "known_error": "These weren't checked against measurements, and defect levels in a quenched cell's gap can inflate them. In 99 chalcogenide cells the electronic constant was a median 6% above that of a method in VASP, and the static one 9%.", "electronic_dielectric_constant": 5.91, "static_dielectric_constant": 7.81, "mean_born_charges_e": {"Ge": 2.45, "S": -1.28, "Se": -0.84}}, "run_times": ["r²SCAN+rVV10 relaxation, perturbation theory with a field and Allen–Feldman sums in our DFT code (100 atoms): 986 s on 16 vCPUs (AMD EPYC)."]}